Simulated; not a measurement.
{"formula": "RhGeS", "space_group": "P2_1", "property": "piezoelectric response", "method": {"name": "r²SCAN, from the Berry phases and stresses of strained cells, the Born charges and the vibrations at Γ, at 0 K", "program": "dft", "known_error": "In our tests of r²SCAN on three crystals like wurtzite, d₃₃ was 2 to 20% from the measured one, and a soft crystal's coefficients, or those whose electrons' and atoms' parts largely cancel, can be much further off."}, "notes": ["The coefficients are the independent ones of one domain, in Voigt's notation, with x along a and y in the plane of a and b. e is for a held strain, and d for a free crystal. Both change sign in the inverted crystal."], "caution": "The crystal's structure or ground state is in some doubt; see the notes after the results.", "structure": {"cell": {"a": 5.976, "b": 5.961, "c": 6.061, "beta": 113.91}, "sites": [["Ge", "2a", 0.1545, 0, 0.1185], ["Ge", "2a", 0.3396, 0.4964, 0.4335], ["Rh", "2a", 0.2621, 0.1305, 0.5487], ["Rh", "2a", 0.2852, 0.6296, 0.0349], ["S", "2a", 0.1532, 0.7449, 0.6224], ["S", "2a", 0.3355, 0.2502, 0.9365]], "relaxed_in": "r²SCAN", "starting_structure": "a guess, made by putting other elements into a known structure and scaling its cell"}, "values": {"largest_longitudinal_e_C_per_m2": 0.21, "largest_longitudinal_d_pC_per_N": 0.9, "largest_shear_d_pC_per_N": 2.0, "size_of_hydrostatic_d_pC_per_N": 0.5, "largest_longitudinal_g_mV_m_per_N": 3.5, "largest_thickness_coupling_k2_percent": 0.1, "largest_shear_thickness_coupling_k2_percent": 0.0, "largest_clamped_film_e31f_C_per_m2": 0.15, "largest_harvesting_figure_GPa": 0.1, "e_C_per_m2": {"e14": -0.01, "e16": -0.08, "e21": -0.06, "e22": -0.2, "e23": -0.01, "e25": 0.15, "e34": -0.08, "e36": 0.04}, "d_pC_per_N": {"d14": -0.4, "d16": -1.0, "d21": -0.3, "d22": -0.6, "d23": 0.3, "d25": 1.9, "d34": -1.1, "d36": 0.2}, "elastic_constants_GPa": {"C11": 268, "C12": 75.4, "C13": 79.7, "C22": 304, "C23": 69.3, "C33": 273, "C44": 76.0, "C55": 77.8, "C66": 89.3, "C15": 12.6, "C25": -17.2, "C35": -25.4, "C46": -19.2}}, "ground_state": {"method": "r²SCAN", "program": "dft", "energy_above_hull_meV_per_atom": 16, "magnetic_order": "none"}, "notes_on_the_results": {"notes": ["The longitudinal e is largest in size along (x, y, z) = (−0.40, 0.84, 0.37), at −0.21 C/m². Of that, −0.07 comes from the electrons with the atoms held, and −0.14 from the atoms' shifts, which follow the vibration at 217 cm⁻¹ (68% Rh and 31% Ge, by kinetic energy).", "A plate's most nearly longitudinal thickness vibration has a coupling k² of up to 0.1%, with the plate's normal along (x, y, z) = (−0.41, 0.82, 0.40). Along it, the static permittivity with the cell held is 27.1, and the stiffness against stretching is 295 GPa. A shear thickness vibration's k² is under 0.1% in any cut.", "In a film that its substrate holds in the plane, the transverse coefficient e₃₁,f, which is the charge on its faces for a stretch in the plane, is up to 0.15 C/m² in size, with the film's normal along (x, y, z) = (−0.32, 0.91, 0.26). With that normal, e₃₁,f is +0.15 C/m² for a stretch along (x, y, z) = (0.65, 0.01, 0.76), against −0.09 for one across that. Of the +0.15, +0.04 comes from the electrons with the atoms held, and +0.11 from the atoms' shifts, to which the vibration at 279 cm⁻¹ (69% Ge, 16% S and 15% Rh, by kinetic energy) gives +0.18. The harvesting figure e₃₁,f²/ε is up to 0.10 GPa, with the normal along (x, y, z) = (−0.32, 0.91, 0.26), where the film's relative permittivity is 27.1.", "In size, the largest longitudinal d is 0.9 pC/N, along (x, y, z) = (−0.58, 0.69, 0.44). The largest voltage coefficient g of a plate with electrodes on its faces, which is d over the free crystal's permittivity, both along its normal, is 3.5 mV m/N, along (x, y, z) = (−0.58, 0.69, 0.44). The largest shear coefficient of any cut is 2.0 pC/N in size, with the field along b, and the shear in the plane normal to the field. The hydrostatic coefficient, which is the polarisation that an equal pressure on all sides gives, is 0.5 pC/N in size. For a field along the polar axis, in whichever sense gives the larger result, the least of the three principal strain coefficients is −1.0 pC/N.", "The remaining notes are on the crystal's structure and ground state.", "The crystal lies 16 meV per atom above another structure of this formula, one built by analogy in space group Pbca.", "At its size, the gap in r²SCAN is typically 20 to 40% too narrow, by our tests, and can be under half the real one."]}, "run_times": {"this_property": ["r²SCAN DFPT Γ-point phonons, permittivity and Born charges with their ground state (12 atoms, 192 k-points, further k-points of its own for the field's response): 3.9 min on 16 vCPUs (Intel Xeon).", "r²SCAN single point with Berry-phase polarisation, 9 runs (12 atoms, 8×8×8 k-mesh): 13 to 30 s each on 16 vCPUs, summing to 3.0 min.", "Together these used 1.8 vCPU-hours."]}}